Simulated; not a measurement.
{"formula": "Ti3NiPd3", "space_group": "C2/m", "property": "orbital make-up of the electronic states", "method": {"name": "r²SCAN, with Löwdin's projections of the states", "program": "our DFT code", "known_error": "In our tests on 61 crystals, our DFT code and VASP agreed within 0.05 eV on a centre and 1 point on a share nine times in ten, but another choice of orbitals often changes a share by 10 to 60% of itself, and typically moves a centre by 0.1 eV, or by 0.3 for an early metal's d and 0.7 for a metal's p."}, "notes": ["Our DFT code projects the states on free atoms' orbitals, made orthogonal by Löwdin's method, and our own script averages over energy, so counts and shares are approximate.", "A shell's centre is the mean energy of the middle 80% of its filled states, over all its element's atoms, and its marks are the means around their 10% and 90% points. Its count includes its share of the bonds, so a formally empty shell has one too.", "Energies are from the Fermi level, and states are counted down to −12 eV, or −17 for Ti 3d. A shell may have gaps between its marks, so its centre is a mean and needn't be a level. Weight in a distant band can pull a mark far out, and the centre too.", "Densities of states are of both spins, and are converged to about 5%, except beside narrow peaks and in dips. Those at the Fermi level are averaged over about 0.1 eV, so beside a steep edge they take in its tail.", "The rest of the states lies in shells that aren't named, such as most elements' outer s, or in no orbital, as between the atoms. Most metals' empty p shells aren't projected on, so their neighbours' counts and shares take in part of that weight."], "caution": "The crystal's structure or ground state is in some doubt; see the notes after the results.", "values": {"filled_shells": {"Ti 3d": {"electrons_per_atom": 2.8, "centre_eV": -1.99, "lower_mark_eV": -4.7, "upper_mark_eV": -0.2}, "Ni 3d": {"electrons_per_atom": 8.8, "centre_eV": -2.25, "lower_mark_eV": -4.0, "upper_mark_eV": -1.2}, "Pd 4d": {"electrons_per_atom": 9.2, "centre_eV": -3.83, "lower_mark_eV": -5.1, "upper_mark_eV": -2.0}}, "states_at_the_fermi_level_per_eV_per_atom": 0.78, "mean_states_per_eV_per_atom_in_ranges_from_the_fermi_level": {"−1.5 to 0 eV": 0.78, "−0.3 to 0 eV": 0.87, "0 to 0.3 eV": 0.79, "0 to 1.5 eV": 1.08}, "shares_at_the_fermi_level_percent": {"Ti 3d": 62, "Pd 4d": 11, "Ni 3d": 8, "the rest": 19}, "states_at_the_fermi_level_per_eV_per_atom_of_its_element": {"Ti 3d": 1.13, "Ni 3d": 0.44, "Pd 4d": 0.2}}, "structure": {"cell": {"a": 6.159, "b": 7.981, "c": 8.563, "beta": 92.62}, "sites": [["Ti", "4i", 0.1865, 0, 0.437], ["Ti", "8j", 0.1808, 0.1876, 0.766], ["Ni", "4i", 0.4894, 0, 0.7378], ["Pd", "4g", 0, 0.3253, 0], ["Pd", "4h", 0, 0.2944, 0.5], ["Pd", "4i", 0.1405, 0, 0.1246]], "relaxed_in": "r²SCAN", "starting_structure": "a calculated one from the Alexandria database"}, "ground_state": {"method": "r²SCAN", "program": "our DFT code", "energy_above_hull_meV_per_atom": 91, "magnetic_order": "ferromagnetic", "kind_of_order_is_decided_in_this_method": false}, "notes_on_the_results": {"notes": ["Within 1.5 eV of the Fermi level the density of states, per eV and atom and averaged over about 0.1 eV, is highest (1.54) at +0.75 eV. Within 1.5 eV of the Fermi level it is lowest (0.56) at −0.95 eV.", "The remaining notes are on the crystal's structure and ground state.", "The magnetic order is undecided, since the lowest states are too close to rank with confidence. DFT often gives a metal weak moments that the real one lacks, so this one's may not be real."]}, "run_times": {"this_property": ["Our DFT code, r²SCAN single point with density of states (14 atoms, 196 k-points, 1,568-point k-mesh for the density of states, spin-polarised): 5.4 min on 16 vCPUs (Intel Xeon)."]}}